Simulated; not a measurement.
{"material": "amorphous Zn₆₅Ge₂₅Ga₁₀ oxide", "nominal_atomic_percent": {"Ga": 4.35, "Ge": 10.87, "O": 56.52, "Zn": 28.26}, "how_its_cells_were_made": "The learned potential PET-MAD-S 1.6 cooled 6 melts of about 100 atoms (starting temperature 3100 to 3500 K) at 69 to 78 K/ps, with its pressure corrected to DFT's, to 45% of their starting temperature, and then to 300 K in a few ps. VASP, in r²SCAN+rVV10 without spin, then relaxed each glass's atoms and volume at 0 K. Springs kept the hot anions from pairing. So fast a quench leaves more disorder than a real glass has, and the composition may really crystallise or unmix.", "cell": "Number 2 of 6. One cell's values scatter about the glass's.", "atoms_in_the_cell": {"Ga": 4, "Ge": 11, "O": 56, "Zn": 28}, "structure": {"method": "A learned potential's quench, last relaxed in r²SCAN+rVV10 by our DFT code.", "cubic_cell_side_angstrom": 10.71, "positions_angstrom": {"Ga": [[8.68, 10.05, 9.03], [0.37, 0.46, 8.21], [4.21, 8.9, 4.71], [5.14, 0.97, 5.71]], "Ge": [[2.19, 6.48, 9.26], [10.18, 5.86, 7.72], [9.32, 6.04, 1.4], [3.0, 0.6, 9.57], [7.06, 3.35, 4.55], [8.26, 1.0, 0.69], [2.58, 2.77, 6.21], [1.56, 2.18, 3.5], [10.33, 10.28, 5.0], [5.39, 9.45, 1.94], [7.58, 7.64, 7.17]], "O": [[3.11, 3.94, 7.4], [6.35, 6.48, 7.65], [3.96, 2.1, 9.69], [3.93, 8.9, 2.76], [6.33, 5.84, 2.31], [4.45, 9.06, 6.71], [7.42, 3.86, 8.53], [7.19, 2.33, 0.3], [2.21, 4.8, 9.84], [7.43, 9.23, 7.92], [10.22, 4.33, 8.56], [0.32, 5.65, 1.21], [8.68, 0.33, 5.04], [5.49, 0.46, 1.7], [8.96, 7.04, 8.12], [5.1, 5.13, 10.2], [0.45, 0.62, 3.8], [9.84, 8.81, 4.18], [0.87, 2.52, 6.68], [5.51, 10.28, 4.59], [1.3, 1.78, 9.27], [0.3, 10.2, 6.56], [7.68, 10.36, 10.48], [10.65, 3.07, 3.94], [3.02, 5.76, 2.09], [2.39, 9.2, 4.83], [1.41, 2.84, 1.83], [10.43, 9.76, 9.38], [4.52, 6.98, 4.9], [2.5, 3.38, 4.55], [5.04, 3.29, 1.71], [7.89, 3.05, 3.07], [6.77, 8.72, 2.84], [6.2, 0.99, 7.17], [8.9, 7.72, 1.03], [3.39, 1.22, 6.27], [9.21, 1.04, 8.22], [5.51, 8.33, 0.56], [2.91, 1.06, 3.26], [0.82, 8.94, 1.9], [9.96, 5.51, 6.01], [5.59, 2.38, 4.59], [8.26, 5.05, 0.41], [8.81, 0.28, 2.19], [4.44, 10.2, 9.57], [8.25, 2.98, 5.83], [2.17, 7.66, 10.57], [9.17, 5.83, 3.15], [6.57, 4.92, 5.15], [2.12, 10.35, 8.35], [0.99, 6.68, 8.0], [3.7, 6.99, 8.58], [7.54, 7.79, 5.43], [9.69, 1.91, 0.14], [2.19, 0.14, 0.39], [1.16, 6.36, 3.89]], "Zn": [[6.98, 7.37, 1.32], [1.01, 9.28, 10.68], [4.08, 3.97, 9.12], [4.7, 5.23, 1.38], [4.11, 8.33, 9.99], [6.41, 6.59, 4.11], [2.17, 9.95, 2.96], [8.88, 2.95, 9.36], [1.28, 3.54, 8.53], [9.59, 9.15, 2.19], [3.03, 6.17, 4.03], [6.98, 3.93, 1.58], [9.25, 1.69, 3.45], [7.38, 9.6, 4.47], [1.59, 7.16, 1.92], [0.21, 4.81, 3.23], [10.16, 3.53, 5.82], [2.5, 9.89, 6.57], [6.88, 5.25, 9.7], [5.55, 10.09, 8.02], [4.61, 1.85, 2.89], [8.02, 1.25, 6.73], [5.32, 1.84, 0.28], [4.58, 7.11, 6.9], [0.83, 1.56, 0.48], [1.99, 4.48, 1.05], [7.06, 4.65, 6.94], [10.11, 6.95, 4.6]]}}, "density": {"method": "The volume that VASP's r²SCAN+rVV10 gave after the learned potential's quench.", "known_error": "It was 4% from the measured density (root mean square) in 45 oxide glasses and dense films.", "g_per_cm3": 5.14}, "thermal_conductivity": {"method": "Calculated by the harmonic theory of Allen and Feldman, in r²SCAN+rVV10 without spin, by our plane-wave PAW DFT code. That relaxed the cell's atoms again at its volume, to 0.003 eV/Å, and found its force constants by perturbation theory, at 500 eV and Γ. They were interpolated to 4×4×4 wavevectors, with the long-ranged forces of the Born charges. A mode's diffusivity sums its couplings to the others by the heat flux, and we gave that sum's delta function a Gaussian's standard deviation of 0.99 meV, which is four spacings of the lower half of the modes. The modes have Bose–Einstein statistics, and the structure is frozen at every temperature. Anharmonicity, the long free paths of sound waves, any electrons' heat and a film's interfaces are left out.", "known_error": "It usually reads low, and it failed its check on films. For about 55 bulk oxide glasses at room temperature, it gave a median 0.8 of the measured value, and 0.65 to 1.1 for eight in ten. About a quarter of those were measured as diffusivities, which we multiplied by our own heat capacities. For 19 oxide and nitride films the median was 0.8 too, but that range was 0.5 to 1.6, and it predicted the changes between one laboratory's films no better than assuming none. In–Zn and In–Ga–Zn oxides read 0.45 to 0.75, and no oxide of Hf or Zr could be checked. Other temperatures are nearly unchecked, and the cold values can be much lower still, as Si₃N₄'s was at 100 K.", "at_300_k_w_per_m_k": 0.697, "along_x_y_and_z_at_300_k_w_per_m_k": [0.747, 0.664, 0.679], "by_temperature_w_per_m_k": {"100 K": 0.432, "150 K": 0.545, "200 K": 0.616, "250 K": 0.664, "300 K": 0.697, "400 K": 0.738, "500 K": 0.761, "600 K": 0.774}}, "dielectric_response": {"method": "Perturbation theory in r²SCAN+rVV10 by our DFT code, on a shifted 2×2×2 mesh, with the ions' part from the harmonic modes at Γ. One soft mode can dominate that part in a cell.", "known_error": "These weren't themselves checked against measurements. In 356 oxide cells both constants were a median 2% above those of a method in VASP, whose static constant erred by about 25% against measured oxides. That one was 1.6 to 1.8 times too high for five of nine films with much La or Zr, and only 0.4 to 0.6 of the four highest measured constants, those of Nb₂O₅, SrTa₂O₆, LaLuO₃ and a bismuth borate.", "electronic_dielectric_constant": 3.67, "static_dielectric_constant": 11.4, "mean_born_charges_e": {"Ga": 2.84, "Ge": 3.28, "O": -1.91, "Zn": 2.12}}, "run_times": ["r²SCAN+rVV10 relaxation, perturbation theory with a field and Allen–Feldman sums in our DFT code (99 atoms): 518 s on 16 vCPUs (AMD EPYC)."]}